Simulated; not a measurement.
{"formula": "KDyMnSe3", "space_group": "Cmcm", "property": "relaxed structure and formation energy", "method": {"name": "r²SCAN+rVV10", "program": "our DFT code"}, "notes": ["A learned potential took the relaxation's first steps, and DFT finished it. No distortion of lower symmetry was looked for, except any that an order of spins or orbitals brings, so the crystal may be unstable against one.", "The hull is built from a list of measured and predicted phases of these elements, in the same method. Most of those were relaxed by a learned potential and then loosely by DFT, which in a few left the potential's cell as it was.", "A label such as Se1 counts that element's sites, in the structure's order.", "Our list of phases has no other structure of this formula, so none was compared.", "Dy is calculated as trivalent, with its 4f electrons held in the core, so their moment and levels are left out. Its PAW file is pslibrary's, regenerated with an added f projector that was set by agreement with VASP.", "Holding 4f in the core leaves false steps in formation energy from one lanthanide to the next. The energy above the hull mostly cancels these steps. A frozen 4f shell overstates the lanthanides' contraction. In our r²SCAN tests against measured cells, insulators' volumes were typically 2% too large with Pr or Nd and 1 to 2% too small with Dy to Tm, against 0.5% too large with Y, La or Lu.", "Its gap is called direct or indirect in the zone of the magnetic cell, which is twice as large as the crystal's primitive cell and folds its bands.", "Without a U, the gap in r²SCAN+rVV10 of a compound with moments on an open d shell can be several times too narrow.", "r²SCAN+rVV10 can choose the wrong magnetic order, or give one to a crystal that really has none."], "structure": {"cell": {"a": 4.133, "b": 14.423, "c": 10.928}, "sites": [["K", "4c", 0, 0.2555, 0.25], ["Dy", "4a", 0, 0, 0], ["Mn", "4c", 0, 0.5375, 0.25], ["Se", "4c", 0, 0.9346, 0.25], ["Se", "8f", 0, 0.3702, 0.5597]], "relaxed_in": "r²SCAN+rVV10", "before_relaxation": {"source": "a calculated one from the Alexandria database", "space_group": "Cmcm", "cell": {"a": 4.188, "b": 14.929, "c": 11.044}, "sites": [["K", "4c", 0, 0.2534, 0.25], ["Dy", "4a", 0, 0, 0], ["Mn", "4c", 0, 0.535, 0.25], ["Se", "4c", 0, 0.9345, 0.25], ["Se", "8f", 0, 0.3748, 0.5618]]}}, "values": {"formation_energy_eV_per_atom": -1.66, "energy_above_hull_meV_per_atom": 22, "band_gap_eV": 2.03, "gap_is_direct": false, "least_direct_gap_eV": 2.1, "density_g_per_cm3": 5.03, "volume_Å3_per_atom": 27.14, "magnetic_order_without_4f_moments": "antiferromagnetic", "kind_of_order_is_decided_in_this_method": true, "net_moment_without_4f_moments_μB_per_formula_unit": 0.0, "dimensions_of_bonding": 3, "is_polar": false, "nearest_neighbours_Å": {"Mn–Se": 2.47, "Dy–Se": 2.86, "K–Se": 3.31}, "neighbours": {"K": "8 Se (2 at 3.31, 4 at 3.45 and 2 at 3.77 Å) and 2 Mn at 3.76 Å", "Dy": "6 Se (4 at 2.86 and 2 at 2.89 Å) [DySe₆ octahedron]", "Mn": "4 Se (2 at 2.47 and 2 at 2.54 Å) [MnSe₄ tetrahedron, angles 108 to 115°]", "Se1": "2 Mn at 2.54 Å (109° apart), 2 Dy at 2.89 Å and 2 K at 3.31 Å", "Se2": "1 Mn at 2.47 Å, 2 Dy at 2.86 Å and 3 K (2 at 3.45 and 1 at 3.77 Å)"}, "shortest_distances_of_other_pairs_Å": {"Dy–Mn": 3.47}, "lowest_mixture_of_other_formulas": [{"formula": "KDySe2", "space_group": "R-3m", "share_of_atoms": 0.667, "formation_energy_eV_per_atom": -2.059, "structure_is_by_analogy": true}, {"formula": "MnSe", "space_group": "P6_3/mmc", "share_of_atoms": 0.333, "formation_energy_eV_per_atom": -0.93, "structure_is_from": "the Materials Project"}], "energy_above_that_mixture_meV_per_atom": 22}, "notes_on_the_results": {"notes": ["Through its 6 Se, Dy shares edges with 2 Dy and 4 Mn, and corners with 2 Dy (Dy–Se–Dy 142°). Through its 4 Se, Mn shares edges with 4 Dy, and corners with 2 Mn (Mn–Se–Mn 109°). That count leaves out K.", "The formation energy is relative to bcc K, hcp Dy (taken without spin, though weak 5d moments would lower that metal by about 20 meV per atom in r²SCAN with 4f frozen), antiferromagnetic δ-Mn (lower in r²SCAN+rVV10 than its usual form) and trigonal Se."], "on_the_method": {"known_error": "On compounds with a large volume per atom in our tests, it missed measured formation enthalpies by 0.06 eV per atom and volumes by 1.7% on average. Its competing phases and elements may have used any of our builds. Put on one zero, their energies agreed within 0.13 meV per atom in nine of ten, but about one magnetic run in fifty ended in another state."}}, "run_times": {"relaxation_and_ground_state": ["The learned potential PET-OMat, first guess at the structure, which DFT may not use (12 atoms): 11 s on 4 vCPUs (AMD EPYC).", "Our DFT code, r²SCAN+rVV10 single point, 4 runs (12 atoms, 48 k-points, spin-polarised): from 8 s (light settings) to 18 s on 4 vCPUs (AMD EPYC), summing to 46 s.", "Our DFT code, r²SCAN+rVV10 single point, 9 runs (spin-polarised): from 8 s (24 atoms, 24 k-points, light settings) to 25 s (24 atoms, 60 k-points) on 16 vCPUs (AMD EPYC), summing to 97 s.", "Our DFT code, r²SCAN+rVV10 relaxation, 2 runs (spin-polarised): 14 s (12 atoms, 48 k-points, 6 steps) and 15 s (24 atoms, 20 k-points, 4 steps) on 16 vCPUs (AMD EPYC).", "Our DFT code, r²SCAN+rVV10 single point with band energies, 3 runs (24 atoms, 60 k-points, spin-polarised): from 31 s (bands at 15 k-points) to 49 s (bands at 70 k-points) on 16 vCPUs (AMD EPYC), summing to 2.1 min.", "Together these used 72 vCPU-minutes."]}}